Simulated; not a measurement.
{"molecule": "NbCl5", "what": "The cross section and rate for the ionisation of niobium pentachloride by electrons, with its polarisability, in the gas", "formula": "Cl5Nb", "about": "Each species is calculated as one molecule in vacuum, in its lowest form found. Molecules are chosen to fill series, and some have never been made.", "series": ["The ions of MCl5, in the gas", "The ions of NbCl4X, in the gas", "The ions of NbX5, in the gas", "The ions of NbF₅₋ₙClₙ, in the gas", "The ions of NbClₙ, in the gas"], "method": {"structure": "The lowest form found of the neutral, a singlet, from starts that the learned potential OrbMol-v2 proposed. It was relaxed in ωB97X-D3(BJ), in PySCF.", "cross_section": "The binary-encounter-Bethe (BEB) model of Kim and Rudd (Phys. Rev. A 50, 3954), a formula with no fitted constant, on the binding and kinetic energies of Hartree–Fock orbitals from PySCF 2.15.1. Those are in def2-TZVP. The level with the largest share (70%) of the orbital that ωB97X-D3(BJ)'s ion lacks is moved to ωB97M-V's vertical ionisation energy, as is any that lies above that, and the others keep Hartree–Fock's energies, which are often too deep. The rates depend strongly on those levels, so they're rougher than the peak. It's the total over all the ions that a collision gives, but leaves out excitation followed by autoionisation. Orbitals of like energies are listed together. Atoms beyond Ne have that basis uncontracted, and SBKJC core potentials, after Huo and Kim (Chem. Phys. Lett. 319, 576). Ionisation from those cores is left out.", "on_G₀W₀'s_levels": "The same sum, on ωB97X-D3(BJ)'s orbitals in that basis, with their binding energies from PySCF's G₀W₀ (density-fitted, by analytic continuation), and with no level moved. Each estimates a band of the photoelectron spectrum, without spin–orbit coupling, though beyond about 20 eV a real band often breaks up into satellites. Levels that DFT puts deeper than 40 eV only keep DFT's energies, and are marked so. A level's make-up is Löwdin's, in the free atoms' orbitals.", "dipole_and_polarisability": "ωB97M-V without its VV10 term, in PySCF, with all electrons in x2c-TZVPPall and diffuse functions. The polarisability is the electronic part alone, from the dipole in small static fields."}, "checks_against_measurements": ["On 1 measured peak cross section of a transition metal's compound, BEB on Hartree–Fock's levels is off by 0.30 Å² (2.0%), but that is too few to judge. BEB on G₀W₀'s levels is off by 9.7%.", "The rates, and the cross sections away from the peak, aren't checked.", "On 23 measured first photoelectron bands of transition metals' compounds (mostly closed shells), G₀W₀ is off by a mean of 0.25 eV (2.6%) and at most 0.7 eV, which passes the limit of 5% that was set beforehand. Their deeper levels aren't checked.", "On 16 measured polarisabilities (of hydrides, halides, three metallocenes and OsO4), ωB97M-V is off by a mean of 0.31 Å³ (3.6%), which passes the limit of 6% that was set beforehand, as do its trends. It had no case like this one, so this counts as unchecked."], "vertical_ionisation_energy_eV": {"ωB97M-V": 11.31, "PBE0-D3(BJ)": 10.88, "r²SCAN-D4": 10.58, "B2GP-PLYP-D3(BJ)": 11.2, "CCSD(T)": 11.23}, "Hartree–Fock_orbitals_[binding_eV,kinetic_eV,electrons]": [[12.3, 25.8, 4, "moved to the ionisation energy"], [12.8, 25.1, 6], [13.5, 23.7, 2], [14.4, 22.9, 6], [15.4, 21.5, 4], [15.8, 27.8, 4], [15.9, 23.4, 2], [16.2, 28.9, 2], [29.7, 16.1, 4], [30.3, 16.7, 4], [30.8, 14.6, 2], [51.4, 45.7, 6], [81.1, 31.3, 2]], "BEB_cross_section_Å²": {"12 eV": 0.15, "15 eV": 1.61, "20 eV": 6.17, "30 eV": 12.3, "50 eV": 17.3, "70 eV": 18.3, "100 eV": 17.7, "200 eV": 13.9, "500 eV": 8.07, "1000 eV": 4.86}, "its_peak": {"eV": 73, "Å²": 18.3}, "BEB_rate_coefficient_for_Maxwellian_electrons_m³_per_s": {"kT = 2 eV": {"value": 2.3e-16, "with_the_methods'_highest_and_lowest_ionisation_energies": [2.3e-16, 3e-16]}, "kT = 3 eV": {"value": 2.5e-15, "with_the_methods'_highest_and_lowest_ionisation_energies": [2.5e-15, 3e-15]}, "kT = 5 eV": {"value": 2e-14, "with_the_methods'_highest_and_lowest_ionisation_energies": [2e-14, 2.2e-14]}, "kT = 10 eV": {"value": 1.2e-13, "with_the_methods'_highest_and_lowest_ionisation_energies": [1.2e-13, 1.2e-13]}}, "on_G₀W₀'s_levels": {"G₀W₀_levels_[binding_eV,kinetic_eV,electrons,make-up]": [[11.4, 26.2, 4, "99% Cl 3p"], [11.8, 25.4, 6, "99% Cl 3p"], [12.4, 24.1, 2, "100% Cl 3p"], [13.1, 23.2, 6, "97% Cl 3p"], [14.0, 22.5, 4, "72% Cl 3p, 27% Nb 4d"], [14.4, 23.5, 2, "89% Cl 3p"], [14.4, 28.9, 6, "67% Cl 3p, 27% Nb 4d"], [24.9, 16.2, 4, "90% Cl 3s"], [25.4, 16.7, 4, "92% Cl 3s"], [25.8, 14.7, 2, "82% Cl 3s"], [45.6, 45.4, 6, "97% Nb 4p", "DFT's"], [71.0, 31.4, 2, "97% Nb 4s", "DFT's"]], "BEB_cross_section_Å²": {"12 eV": 0.206, "15 eV": 2.75, "20 eV": 8.23, "30 eV": 15.1, "50 eV": 20.4, "70 eV": 21.2, "100 eV": 20.3, "200 eV": 15.7, "500 eV": 9.03, "1000 eV": 5.42}, "its_peak": {"eV": 69, "Å²": 21.2}, "BEB_rate_coefficient_for_Maxwellian_electrons_m³_per_s": {"kT = 2 eV": 3.6e-16, "kT = 3 eV": 3.7e-15, "kT = 5 eV": 2.7e-14, "kT = 10 eV": 1.5e-13}, "agreement": "Its first level, at 11.36 eV, is within 1% of ωB97M-V's vertical ionisation energy without its spin–orbit shift. Its peak is 16% above that on Hartree–Fock's levels, and its rate at kT = 3 eV is 44% above theirs."}, "in_ωB97M-V": {"dipole_moment_D": 0.01, "mean_polarisability_Å³": 17.8}, "atoms_in_ωB97X-D3(BJ)_Å": "Nb 0.000 0.000 0.000; Cl -1.414 -1.737 0.256; Cl -1.394 1.325 1.270; Cl 1.395 -1.322 -1.271; Cl -0.252 1.408 -1.742; Cl 1.665 0.333 1.482", "run_times": ["ωB97X-D3(BJ) relaxations of a neutral species, with its vibrations, and its single points in four functionals and with spin–orbit coupling, and its ions at that structure, its Hartree–Fock orbitals and its dipole in small fields, in PySCF (6 atoms): 851 s on 8 vCPUs (AMD EPYC).", "ωB97X-D3(BJ) single points of a neutral and its cation, with the neutral's Hartree–Fock orbitals and G0W0 levels, in PySCF (6 atoms): 140 s on 4 vCPUs (AMD EPYC)."]}